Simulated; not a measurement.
{"formula": "SiO2", "space_group": "P2_1/c", "property": "electronic permittivity and Born charges", "method": {"name": "HSE06 perturbation theory, with the ions held, on the structure from r²SCAN", "program": "dft", "known_error": "In our tests of HSE06 on 19 crystals without moments, the electronic permittivity was typically 2% from the measured one, and at worst 35% too low."}, "notes": ["The indices and the reflectance, at normal incidence, hold well below the gap and above the vibrations, and the polarisability is by Clausius and Mossotti's relation. A single permittivity is a mean over directions, and the single index and the reflectance follow from the mean electronic permittivity. The principal indices are listed lowest first, and the birefringence is their spread.", "Tensors have x along a and y in the plane of a and b, and a Born tensor is that of the atom at its site's listed position, with a row for each direction of the field. An element's sites are numbered in the structure's order.", "The structure's stability wasn't tested in HSE06.", "The remaining notes are on the crystal's structure and ground state.", "The gap in r²SCAN is typically 20 to 30% too narrow, by our tests."], "caution": "The crystal's structure or ground state is in some doubt; see the notes after the results.", "values": {"electronic_permittivity": 2.17, "refractive_index": 1.47, "principal_refractive_indices": [1.473, 1.475, 1.476], "birefringence": 0.004, "reflectance_below_the_gap": 0.037, "electronic_polarisability_Å3_per_formula_unit": 2.87, "electronic_permittivity_tensor": [[2.17, 0, 0], [0, 2.18, 0], [0, 0, 2.17]], "born_charges_e": [{"site": "Si1", "mean": 3.36, "tensor": [[3.4, 0.31, -0.24], [-0.13, 3.37, -0.02], [0.21, 0.22, 3.3]]}, {"site": "Si2", "mean": 3.36, "tensor": [[3.26, -0.27, 0.28], [0.12, 3.4, -0.08], [-0.18, 0.28, 3.43]]}, {"site": "O1", "mean": -1.67, "tensor": [[-1.6, 0.71, -0.18], [0.74, -2.28, 0.27], [-0.3, 0.32, -1.13]]}, {"site": "O2", "mean": -1.67, "tensor": [[-2.57, -0.43, 0.53], [-0.26, -1.12, 0.08], [0.53, 0.14, -1.33]]}, {"site": "O3", "mean": -1.69, "tensor": [[-1.1, 0.02, -0.03], [0.04, -1.1, -0.25], [-0.03, -0.4, -2.88]]}, {"site": "O4", "mean": -1.68, "tensor": [[-1.39, -0.58, -0.36], [-0.57, -2.26, -0.67], [-0.24, -0.6, -1.39]]}]}, "measured": ["Measured on SiO2 (amorphous): electronic permittivity 2.13 (293 K, square of refractive index).", "Measured on SiO2 (amorphous): electronic permittivity 2.15 (high-frequency dielectric constant).", "Measured on SiO2 (α-quartz, P3121): electronic permittivity 2.4.", "Measured on SiO2 (quartz, P3121): refractive index 1.553 (at 589.3 nm, 293 K).", "Measured on SiO2 (cristobalite): refractive index 1.487 (at 589 nm).", "Measured on SiO2 (amorphous): refractive index 1.46 (infrared).", "Measured on SiO2 (quartz, P3121): size of the birefringence 0.0087 (single crystal, at 1053 nm).", "Measured on SiO2 (quartz, P3121): size of the birefringence 0.009 (amethyst quartz).", "Measured on SiO2 (quartz (amethyst), P3121): size of the birefringence 0.009 (single crystal)."], "structure": {"cell": {"a": 8.524, "b": 4.939, "c": 9.796, "beta": 124.09}, "sites": [["Si", "4e", 0.1241, 0.107, 0.2876], ["Si", "4e", 0.374, 0.2414, 0.6628], ["O", "4e", 0.057, 0.7041, 0.768], ["O", "4e", 0.1988, 0.1602, 0.1708], ["O", "4e", 0.2959, 0.164, 0.4754], ["O", "4e", 0.4723, 0.5197, 0.2796]], "relaxed_in": "r²SCAN", "starting_structure": "a calculated one from the Materials Project"}, "ground_state": {"method": "r²SCAN", "program": "dft", "energy_above_hull_meV_per_atom": 8, "magnetic_order": "none"}, "notes_on_the_results": {"notes": ["The remaining notes are on the crystal's structure and ground state.", "The crystal lies 8 meV per atom above another structure of this formula, a measured one (COD 9005017) in space group P3_221."]}, "run_times": {"this_property": ["HSE06 single point (24 atoms, 9 k-points): 14 s on 16 vCPUs (AMD EPYC).", "HSE06 DFPT permittivity and Born charges with their ground state (24 atoms, 9 k-points): 4.4 min on 16 vCPUs (AMD EPYC).", "Together these used 74 vCPU-minutes."]}}